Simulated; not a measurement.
{"fragment": "SiBr2", "formula": "SiBr2", "face": "Mo₃Si(110)", "about": "Part of a network of reactions for the thermal atomic layer deposition of Mo3Si on itself. The slab was cut from the crystal at rev-vdW-DF2's lattice (a = 4.891 Å), and is 6.7 Å thick, with its lowest 44% of atoms held and Si outermost. In rev-vdW-DF2 it had the lowest surface energy of 15 endings of 5 low-index faces that aren't polar, each in its smallest cell, at chemical potentials midway between those of the film's equilibria with its two neighbouring solids. In rev-vdW-DF2's tests of this slab with Cl, CO and an adatom, a finer k-mesh than the energies' moved an energy of adsorption by up to 0.008 eV (0.5%), a wider cell (where the site was the same) by 0.005 eV (0.3%), and more held layers by 0.05 eV (3.1%), where the percentages are of those energies' mean size.", "method": "Plane-wave PAW DFT. rev-vdW-DF2 made the structures and vibrations, from starts that learned potentials proposed, and r²SCAN+rVV10, optB88-vdW and RPBE are single points on those structures. optB88-vdW is close kin to rev-vdW-DF2, so their agreement shows little, and RPBE has no dispersion, so it binds large fragments too weakly. A star marks what is adsorbed. Each fragment is alone in its cell on a clean face, where a film that grows is crowded and rough. Energies are electronic, with no zero-point energy unless they say so. The slab is Mo48Si24, with its lowest 32 atoms held, in a cell of 1.35 nm² by 22.5 Å, with a dipole correction. Its k-mesh is 2×2 shifted for structures and 3×3 shifted for energies, which are extrapolated from a Gaussian smearing of 0.2 eV. Each energy had a search for lower electronic states. rev-vdW-DF2's also tested for a magnet, and the other methods have spin only where it found one. Free molecules and solids were relaxed in rev-vdW-DF2 too, in cells and meshes of their own, and each method has one cutoff for them and the slab. Atoms count as bonded within 1.22 times the sum of their covalent radii plus 0.1 Å, and hollows of different stacking aren't told apart. Wavenumbers are with the slab held still, so by the reduced mass the stretch of a bond to one of its atoms is too low, by up to about half where that atom is much the lighter.", "search": "The learned potential PET-MAD relaxed 112 starts, which were made by docking it at random sites. It then tried 64 changes to the lowest. Another learned potential relaxed 144 more starts. DFT relaxed 5 of the proposed structures.", "known_errors": ["Against 9 binding energies of H, O and small molecules on Ru, Rh and Ir, derived from measurements, the mean absolute error was 0.33 eV (29% of the mean size) in rev-vdW-DF2, 0.49 (43%) in r²SCAN+rVV10, 0.33 (29%) in optB88-vdW and 0.29 (25%) in RPBE. In rev-vdW-DF2, all of them were too strong. RPBE's error is mostly that of NH₃ and two alkanes, which it binds too weakly or not at all. In rev-vdW-DF2, 7 differences between them of over 0.2 eV (0.61 on average) were 25% off, and 100% had the right sign. So rev-vdW-DF2 missed our pass mark (0.2 eV and 25%, with differences under 50% off and 85% right in sign). Trends between faces are barely tested. No measured case had a halogen, a precursor or a large ligand, or was on Mo or a compound.", "A random 75 early fragments were searched again, about three times as hard and from another seed. In rev-vdW-DF2 that found a state over 0.1 eV lower (3% of a mean formation energy) in 6 of them, by at most 0.8 eV. The larger ones among them had had about 50 to 65 starts on PET-MAD, where later ones have 112."], "first_starts_that_became_something_else_on_PET-MAD": {"SiBr* + Br*": 8, "2 Br* + Si*": 1}, "adsorption_energy_eV": {"reaction": "SiBr2(g) → SiBr2*", "rev-vdW-DF2": -2.52, "r²SCAN+rVV10": -2.8, "optB88-vdW": -2.47, "RPBE": -1.73, "range": "1.07 eV, 45% of their mean size (0.33 eV without RPBE)", "signs": "agree"}, "formation_energy_eV": {"reaction": "2 HBr(g) + SiH4(g) → SiBr2* + 3 H2(g)", "rev-vdW-DF2": -2.74, "r²SCAN+rVV10": -2.74, "optB88-vdW": -2.74, "RPBE": -1.87, "range": "0.87 eV, 34% of their mean size (0.00 eV without RPBE)", "signs": "agree"}, "desorption": {"about": "Whole, by detailed balance with an ideal gas, assuming that every collision sticks with no barrier, on 15 sites a nm². It may react sooner. The adsorbate's atoms vibrate harmonically on a rigid slab, with imaginary modes and those under 50 cm⁻¹ raised to that, which understates the entropy of what is loosely bound.", "°C": [200, 300, 400], "rev-vdW-DF2_zero_point_change_on_adsorbing_eV": 0.04, "free_energy_of_adsorption_at_10_Pa_eV": {"rev-vdW-DF2": [-1.16, -0.9, -0.63], "r²SCAN+rVV10": [-1.45, -1.18, -0.92], "optB88-vdW": [-1.12, -0.85, -0.59], "RPBE": [-0.38, -0.11, 0.15]}, "log10_rate_constant_per_s": {"rev-vdW-DF2": [-8.6, -4.1, -1.0], "r²SCAN+rVV10": [-11.6, -6.6, -3.2], "optB88-vdW": [-8.1, -3.7, -0.7], "RPBE": [-0.3, 2.7, 4.8], "range": [11.3, 9.3, 8.0], "range_without_RPBE": [3.5, 2.9, 2.5]}}, "in_rev-vdW-DF2": {"bonded": "Br to 1 Mo; Si to 1 Mo and 1 Si", "bonds_to_the_slab_Å": {"Br1–Mo(s)": [2.8], "Si2–Si(s)": [2.36], "Si2–Mo(s)": [2.46]}, "own_bonds_Å": {"Br1–Si2": 2.39, "Si2–Br3": 2.25}, "bader_charge_e": -0.28, "bader_charges_e": {"Br1": -0.56, "Si2": 0.91, "Br3": -0.63}, "work_function_eV": {"clean": 4.7, "with_it": 4.89}, "d_band_centre_of_the_bonded_atoms_when_clean_eV": -0.28, "largest_move_of_a_slab_atom_Å": 0.15, "wavenumbers_cm-1": "30 41 63 86 105 143 221 297 449", "poses_and_their_eV_above_it_on_the_structures_mesh": [["Br to 1 Mo; Si to 1 Mo and 1 Si", 0.0], ["Si to 1 Mo and 1 Si; Br to 1 Mo", 0.11], ["Br to 1 Mo (×2); Si to 1 Mo and 2 Si", 0.14], ["Si to 3 Mo and 1 Si", 0.36]], "structure_Å": "Br1 0.00 0.00 2.30; Si2 2.25 -0.53 1.67; Br3 3.16 -1.32 3.56; Mo(s) -0.12 0.08 -0.49; Mo(s) 3.05 0.36 -0.48; Si(s) 1.48 -2.00 -0.01"}, "doubts": ["Some of these results are doubtful; see the notes after them."], "notes_on_the_results": {"doubts": ["In DFT 1 of its 5 starts didn't stay whole, and the lowest of those became SiBr* + Br*, so this minimum may be a high and short-lived one, whose energy is no guide to how strongly the face binds it."]}, "run_times": ["a search for a fragment's poses with the learned potential PET-MAD (75 atoms): 396 s on 16 vCPUs (AMD EPYC).", "relaxations with a learned potential, and not DFT (75 atoms): 14 s on one shared H100.", "rev-vdW-DF2 relaxation of a slab, 6 runs (72 to 75 atoms): 31 to 151 s each on 16 vCPUs (AMD EPYC, Intel Xeon).", "rev-vdW-DF2 single point on a slab, with a search for lower electronic states, 3 runs (72 to 75 atoms): 19 to 409 s each on 16 vCPUs (AMD EPYC).", "r²SCAN+rVV10 single point on a slab, with a search for lower electronic states, 2 runs (72 to 75 atoms): 95 to 199 s each on 16 vCPUs (AMD EPYC).", "optB88-vdW single point on a slab, with a search for lower electronic states, 2 runs (72 to 75 atoms): 30 to 116 s each on 16 vCPUs (AMD EPYC, Intel Xeon).", "RPBE single point on a slab, with a search for lower electronic states, 2 runs (72 to 75 atoms): 39 to 53 s each on 16 vCPUs (AMD EPYC).", "rev-vdW-DF2 force constants of an adsorbate by finite differences in the DFT code (75 atoms): 357 s on 16 vCPUs (AMD EPYC)."]}